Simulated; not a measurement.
{"formula": "Ti3C2P", "space_group": "P6_3/mmc", "property": "Bader charges", "method": {"name": "r²SCAN, with Bader's analysis of the density", "program": "our DFT code", "known_error": "In our tests on over 100 crystals, our DFT code's and VASP's mean charges of an element differed by 0.01 e in the median, and by about 0.3 e at most, in perchlorates, where our DFT code's match a calculation with all the electrons."}, "notes": ["Sites are numbered by element in the order of the structure's list, and are given only where an element's atoms differ by 0.05 e or more.", "A Bader charge is not an oxidation state: in a salt it's usually smaller, and in an alloy it also counts how the atoms share the space.", "Our own script averages the atoms' charges, and gives any maximum of the density on a bond between two like atoms of a non-metal or metalloid to those atoms.", "Electrons between the atoms, as in an electride, count as an atom's unless the density has a maximum there."], "values": {"mean_charges_e": {"Ti": 1.7, "C": -1.9, "P": -1.29}, "charges_of_unlike_sites_e": {"Ti1": 1.76, "Ti2": 1.66}, "mean_basin_volumes_Å3": {"Ti": 8.3, "C": 13.2, "P": 19.1}}, "structure": {"cell": {"a": 3.154, "c": 16.367}, "sites": [["Ti", "2a", 0, 0, 0], ["Ti", "4f", "1/3", "2/3", 0.1448], ["C", "4f", "1/3", "2/3", 0.5772], ["P", "2b", 0, 0, 0.25]], "relaxed_in": "r²SCAN", "starting_structure": "a calculated one, made by putting other elements into a structure from the Materials Project or the Crystallography Open Database and relaxing it with the learned potential PET-OMat"}, "ground_state": {"method": "r²SCAN", "program": "our DFT code", "energy_above_hull_meV_per_atom": 1, "magnetic_order": "none"}, "run_times": {"this_property": ["Our DFT code, r²SCAN single point with Bader charges (12 atoms, 768 k-points): 14 s on 4 vCPUs (AMD EPYC)."]}}